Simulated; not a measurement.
{"formula": "C20H20CuN10O8", "space_group": "P-1", "property": "electric field gradients and quadrupole couplings", "method": {"name": "r²SCAN+rVV10", "program": "dft", "known_error": "In our tests on 74 crystals, none a known magnet or with a U, 83 quadrupole couplings lay typically 10% from the measured ones, but small ones can be far off, and in four salts with nearly degenerate d orbitals Fe's Mössbauer splittings were mostly 1.6 to 3 times too large."}, "notes": ["The gradients are for atoms at rest. Vzz is the tensor's principal value of largest size. A coupling is the size of eQVzz/h, for the isotope's tabulated quadrupole moment Q (Stone, IAEA, INDC(NDS)-0833, 2021). A site's number counts its element's sites in the structure's order.", "The gradients are those of the magnetic state, whose order, uneven filling of the orbitals or slight distortion can give a site a gradient or an asymmetry that the structure's symmetry forbids. Where it makes a site's atoms differ, the largest is given. An NQR line leaves out the hyperfine field of that order, which would split it.", "Our tests had no ²H, and no ¹⁴N in a molecule. Where water or a CH₃, NH₃ or NH₄ group turns, a measured coupling is an average, and can be far smaller.", "The remaining notes are on the crystal's structure and ground state.", "Without a U, the gap in r²SCAN+rVV10 of a compound with moments on an open d shell can be several times too narrow.", "r²SCAN+rVV10 can choose the wrong magnetic order, or give one to a crystal that really has none."], "caution": "Some of these results are doubtful; see the notes after them.", "values": {"sites": {"Cu": {"Vzz_1e21_V_per_m2": -9.37, "asymmetry": 0.2, "Vzz_axis": "at 89° to its shortest bond (to N)", "isotope": "63Cu", "quadrupole_coupling_size_MHz": 49.9, "highest_NQR_line_MHz": 25.1}, "C1": {"Vzz_1e21_V_per_m2": -2.29, "asymmetry": 0.03}, "C2": {"Vzz_1e21_V_per_m2": -3.54, "asymmetry": 0.03}, "C3": {"Vzz_1e21_V_per_m2": 2.02, "asymmetry": 0.18}, "C4": {"Vzz_1e21_V_per_m2": -2.96, "asymmetry": 0.06}, "C5": {"Vzz_1e21_V_per_m2": 2.22, "asymmetry": 0.13}, "C6": {"Vzz_1e21_V_per_m2": -2.43, "asymmetry": 0.72}, "C7": {"Vzz_1e21_V_per_m2": -2.17, "asymmetry": 0.28}, "C8": {"Vzz_1e21_V_per_m2": 2.73, "asymmetry": 0.22}, "C9": {"Vzz_1e21_V_per_m2": 2.54, "asymmetry": 0.24}, "C10": {"Vzz_1e21_V_per_m2": -2.73, "asymmetry": 0.86}, "O1": {"Vzz_1e21_V_per_m2": 14.5, "asymmetry": 0.69, "isotope": "17O", "quadrupole_coupling_size_MHz": 8.96, "highest_NQR_line_MHz": 2.5}, "O2": {"Vzz_1e21_V_per_m2": 21.8, "asymmetry": 0.7, "isotope": "17O", "quadrupole_coupling_size_MHz": 13.5, "highest_NQR_line_MHz": 3.76}, "O3": {"Vzz_1e21_V_per_m2": 21.4, "asymmetry": 0.78, "isotope": "17O", "quadrupole_coupling_size_MHz": 13.2, "highest_NQR_line_MHz": 3.62}, "O4": {"Vzz_1e21_V_per_m2": -20.9, "asymmetry": 0.99, "isotope": "17O", "quadrupole_coupling_size_MHz": 13.0, "highest_NQR_line_MHz": 3.43}, "N1": {"Vzz_1e21_V_per_m2": 3.71, "asymmetry": 0.01, "isotope": "14N", "quadrupole_coupling_size_MHz": 1.83, "highest_NQR_line_MHz": 1.38}, "N2": {"Vzz_1e21_V_per_m2": -3.96, "asymmetry": 0.71, "isotope": "14N", "quadrupole_coupling_size_MHz": 1.96, "highest_NQR_line_MHz": 1.82}, "N3": {"Vzz_1e21_V_per_m2": -8.21, "asymmetry": 0.59, "isotope": "14N", "quadrupole_coupling_size_MHz": 4.06, "highest_NQR_line_MHz": 3.64}, "N4": {"Vzz_1e21_V_per_m2": 0.48, "asymmetry": 0.49, "isotope": "14N", "quadrupole_coupling_size_MHz": 0.24, "highest_NQR_line_MHz": 0.209}, "N5": {"Vzz_1e21_V_per_m2": -4.52, "asymmetry": 0.13, "isotope": "14N", "quadrupole_coupling_size_MHz": 2.24, "highest_NQR_line_MHz": 1.75}, "H1": {"Vzz_1e21_V_per_m2": 2.98, "asymmetry": 0.08, "isotope": "2H", "quadrupole_coupling_size_MHz": 0.206, "highest_NQR_line_MHz": 0.158}, "H2": {"Vzz_1e21_V_per_m2": 2.69, "asymmetry": 0.18, "isotope": "2H", "quadrupole_coupling_size_MHz": 0.186, "highest_NQR_line_MHz": 0.147}, "H3": {"Vzz_1e21_V_per_m2": 2.85, "asymmetry": 0.08, "isotope": "2H", "quadrupole_coupling_size_MHz": 0.197, "highest_NQR_line_MHz": 0.152}, "H4": {"Vzz_1e21_V_per_m2": 2.86, "asymmetry": 0.07, "isotope": "2H", "quadrupole_coupling_size_MHz": 0.198, "highest_NQR_line_MHz": 0.152}, "H5": {"Vzz_1e21_V_per_m2": 2.98, "asymmetry": 0.16, "isotope": "2H", "quadrupole_coupling_size_MHz": 0.206, "highest_NQR_line_MHz": 0.163}, "H6": {"Vzz_1e21_V_per_m2": 2.98, "asymmetry": 0.1, "isotope": "2H", "quadrupole_coupling_size_MHz": 0.206, "highest_NQR_line_MHz": 0.16}, "H7": {"Vzz_1e21_V_per_m2": 2.8, "asymmetry": 0.11, "isotope": "2H", "quadrupole_coupling_size_MHz": 0.193, "highest_NQR_line_MHz": 0.15}, "H8": {"Vzz_1e21_V_per_m2": 2.77, "asymmetry": 0.18, "isotope": "2H", "quadrupole_coupling_size_MHz": 0.191, "highest_NQR_line_MHz": 0.152}, "H9": {"Vzz_1e21_V_per_m2": 2.83, "asymmetry": 0.08, "isotope": "2H", "quadrupole_coupling_size_MHz": 0.196, "highest_NQR_line_MHz": 0.151}, "H10": {"Vzz_1e21_V_per_m2": 2.86, "asymmetry": 0.07, "isotope": "2H", "quadrupole_coupling_size_MHz": 0.198, "highest_NQR_line_MHz": 0.152}}}, "structure": {"cell": {"a": 8.001, "b": 8.227, "c": 9.265, "alpha": 106.93, "beta": 99.66, "gamma": 96.15}, "sites": [["Cu", "1a", 0, 0, 0], ["C", "2i", 0.1038, 0.3571, 0.2182], ["C", "2i", 0.1314, 0.2792, 0.6758], ["C", "2i", 0.1939, 0.4026, 0.8204], ["C", "2i", 0.214, 0.9373, 0.7463], ["C", "2i", 0.2295, 0.2576, 0.5627], ["C", "2i", 0.2396, 0.4883, 0.2791], ["C", "2i", 0.324, 0.26, 0.1356], ["C", "2i", 0.354, 0.5034, 0.8514], ["C", "2i", 0.3906, 0.3565, 0.5947], ["C", "2i", 0.4528, 0.4788, 0.7392], ["O", "2i", 0.0234, 0.8233, 0.3594], ["O", "2i", 0.1726, 0.8099, 0.1237], ["O", "2i", 0.3712, 0.9342, 0.331], ["O", "2i", 0.4336, 0.8918, 0.1053], ["N", "2i", 0.1437, 0.9655, 0.8484], ["N", "2i", 0.1577, 0.2156, 0.1293], ["N", "2i", 0.2866, 0.8959, 0.628], ["N", "2i", 0.3279, 0.8789, 0.1863], ["N", "2i", 0.3786, 0.4252, 0.2265], ["H", "2i", 0.0277, 0.6449, 0.77], ["H", "2i", 0.0735, 0.8131, 0.2661], ["H", "2i", 0.1172, 0.4198, 0.9082], ["H", "2i", 0.1802, 0.1606, 0.4513], ["H", "2i", 0.204, 0.8745, 0.5242], ["H", "2i", 0.2506, 0.6189, 0.3522], ["H", "2i", 0.4058, 0.1791, 0.0778], ["H", "2i", 0.4081, 0.9623, 0.6406], ["H", "2i", 0.4022, 0.6002, 0.9629], ["H", "2i", 0.4677, 0.3376, 0.5072]], "relaxed_in": "r²SCAN+rVV10", "starting_structure": "a measured one from the Crystallography Open Database"}, "ground_state": {"method": "r²SCAN+rVV10", "program": "dft", "energy_above_hull_meV_per_atom": 353, "magnetic_order": "ferromagnetic", "kind_of_order_is_decided_in_this_method": false}, "notes_on_the_results": {"notes": ["By Löwdin's projections, Cu's d orbitals hold 9.27 electrons, and dxy + dx²−y² − (dxz + dyz)/2 − dz² is −0.60, with z along the axis of Vzz. These counts move charge from anions to cations, so they compare only between sites with like neighbours, and to about 0.03 electron. A positive imbalance makes Vzz more positive, but uneven p orbitals, which aren't counted, often outweigh it.", "Where the asymmetry is near 1, Vzz's sign and axis say little.", "The remaining notes are on the crystal's structure and ground state.", "Its volume ends 8% smaller than in the measured structure from which it began. The calculation leaves out thermal and zero-point expansion.", "The magnetic order is undecided, since the lowest states are too close to rank with confidence. The spins lie 8.0 Å or more apart and hardly couple, so they would be paramagnetic at all but the lowest temperatures."]}, "run_times": {"this_property": ["r²SCAN+rVV10 single point with electric field gradients (59 atoms, 80 k-points, spin-polarised): 94 s on 16 vCPUs (AMD EPYC).", "r²SCAN+rVV10 single point (59 atoms, 80 k-points, spin-polarised): 2.3 min on 16 vCPUs (AMD EPYC).", "Together these used 62 vCPU-minutes."]}}